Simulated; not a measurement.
{"material": "amorphous Hf₆₁Si₃₉ oxide", "nominal_atomic_percent": {"Hf": 20.33, "O": 66.67, "Si": 13.0}, "how_its_cells_were_made": "The learned potential PET-MAD-S 1.6 cooled 6 melts of about 100 atoms (starting temperature 4200 to 4500 K) at 92 to 99 K/ps, with its pressure corrected to DFT's, to 45% of their starting temperature, and then to 300 K in a few ps. VASP, in r²SCAN+rVV10 without spin, then relaxed each glass's atoms and volume at 0 K. Springs kept the hot anions from pairing. So fast a quench leaves more disorder than a real glass has, and the composition may really crystallise or unmix.", "cell": "Number 6 of 6. One cell's values scatter about the glass's.", "atoms_in_the_cell": {"Hf": 21, "O": 68, "Si": 13}, "structure": {"method": "A learned potential's quench, last relaxed in r²SCAN+rVV10 by our DFT code.", "cubic_cell_side_angstrom": 10.738, "positions_angstrom": {"Hf": [[1.34, 1.45, 8.4], [9.6, 3.65, 10.15], [6.5, 5.67, 6.48], [2.35, 10.67, 1.21], [9.47, 7.0, 10.01], [3.16, 9.53, 9.21], [8.96, 1.1, 7.2], [9.88, 7.98, 6.87], [3.32, 4.07, 10.67], [6.84, 2.65, 8.96], [0.9, 5.72, 1.57], [7.73, 1.59, 1.8], [9.94, 0.15, 4.51], [6.65, 2.45, 5.13], [9.68, 9.31, 1.74], [6.83, 8.58, 8.27], [4.04, 3.18, 7.65], [0.81, 5.25, 8.2], [1.05, 8.25, 3.68], [6.33, 5.46, 10.06], [1.71, 2.17, 5.11]], "O": [[8.78, 2.16, 9.07], [5.24, 1.6, 8.13], [1.02, 8.32, 5.84], [1.49, 4.11, 5.75], [9.63, 5.23, 8.89], [7.49, 2.5, 7.0], [3.69, 0.65, 2.42], [5.39, 6.83, 8.06], [10.0, 4.27, 4.49], [3.99, 3.19, 1.54], [9.56, 9.93, 6.33], [0.08, 1.59, 6.42], [8.79, 0.23, 2.77], [4.27, 5.99, 10.15], [5.04, 3.74, 9.56], [1.53, 10.62, 4.95], [5.36, 6.96, 5.38], [3.51, 8.92, 5.79], [2.01, 10.2, 7.56], [6.12, 9.27, 6.36], [2.7, 8.63, 0.33], [3.33, 2.56, 4.07], [5.27, 3.88, 6.21], [2.9, 6.19, 1.57], [6.46, 9.33, 10.07], [2.69, 1.94, 6.87], [0.74, 10.06, 2.3], [7.1, 7.97, 3.0], [7.46, 4.57, 5.07], [4.79, 9.9, 8.14], [8.58, 7.69, 1.07], [2.76, 2.7, 9.33], [5.86, 2.04, 3.1], [10.53, 8.88, 10.55], [10.32, 0.3, 8.72], [0.26, 7.56, 1.96], [9.86, 8.94, 3.89], [5.19, 9.33, 3.95], [7.54, 6.95, 9.52], [1.42, 1.71, 1.14], [4.95, 8.07, 1.55], [7.23, 0.02, 7.86], [1.89, 0.18, 9.92], [1.51, 5.1, 10.29], [8.9, 8.9, 8.7], [9.88, 5.45, 0.59], [6.34, 10.28, 1.75], [2.82, 8.52, 2.86], [8.59, 5.84, 3.03], [10.66, 6.0, 6.35], [0.25, 1.78, 3.6], [4.27, 10.6, 10.7], [1.04, 6.17, 3.92], [7.98, 7.2, 6.83], [6.56, 1.32, 0.04], [8.36, 1.21, 5.16], [0.16, 7.25, 8.48], [0.37, 3.26, 8.67], [6.91, 4.67, 8.21], [7.59, 3.85, 10.56], [2.88, 7.67, 8.5], [3.11, 5.14, 7.95], [9.66, 2.46, 1.22], [5.49, 0.96, 5.77], [8.88, 10.63, 0.26], [8.05, 3.11, 3.15], [0.89, 3.92, 2.31], [6.62, 5.89, 1.26]], "Si": [[4.23, 2.12, 2.77], [2.07, 9.56, 6.09], [3.36, 7.74, 1.54], [9.66, 9.99, 9.73], [5.04, 8.54, 5.36], [0.35, 2.42, 2.08], [8.54, 4.47, 3.86], [5.87, 8.93, 2.58], [5.86, 10.55, 0.16], [0.47, 5.17, 5.06], [3.88, 6.45, 8.61], [7.67, 6.77, 2.06], [5.7, 0.19, 7.19]]}}, "density": {"method": "The volume that VASP's r²SCAN+rVV10 gave after the learned potential's quench.", "known_error": "It was 4% from the measured density (root mean square) in 45 oxide glasses and dense films.", "g_per_cm3": 6.97}, "thermal_conductivity": {"method": "Calculated by the harmonic theory of Allen and Feldman, in r²SCAN+rVV10 without spin, by our plane-wave PAW DFT code. That relaxed the cell's atoms again at its volume, to 0.003 eV/Å, and found its force constants by perturbation theory, at 500 eV and Γ. They were interpolated to 4×4×4 wavevectors, with the long-ranged forces of the Born charges. A mode's diffusivity sums its couplings to the others by the heat flux, and we gave that sum's delta function a Gaussian's standard deviation of 1.3 meV, which is four spacings of the lower half of the modes. The modes have Bose–Einstein statistics, and the structure is frozen at every temperature. Anharmonicity, the long free paths of sound waves, any electrons' heat and a film's interfaces are left out.", "known_error": "It usually reads low, and it failed its check on films. For about 55 bulk oxide glasses at room temperature, it gave a median 0.8 of the measured value, and 0.65 to 1.1 for eight in ten. About a quarter of those were measured as diffusivities, which we multiplied by our own heat capacities. For 19 oxide and nitride films the median was 0.8 too, but that range was 0.5 to 1.6, and it predicted the changes between one laboratory's films no better than assuming none. In–Zn and In–Ga–Zn oxides read 0.45 to 0.75, and no oxide of Hf or Zr could be checked. Other temperatures are nearly unchecked, and the cold values can be much lower still, as Si₃N₄'s was at 100 K.", "at_300_k_w_per_m_k": 0.717, "along_x_y_and_z_at_300_k_w_per_m_k": [0.697, 0.727, 0.726], "by_temperature_w_per_m_k": {"100 K": 0.338, "150 K": 0.477, "200 K": 0.582, "250 K": 0.66, "300 K": 0.717, "400 K": 0.792, "500 K": 0.837, "600 K": 0.865}}, "dielectric_response": {"method": "Perturbation theory in r²SCAN+rVV10 by our DFT code, on a shifted 2×2×2 mesh, with the ions' part from the harmonic modes at Γ. One soft mode can dominate that part in a cell.", "known_error": "These weren't themselves checked against measurements. In 356 oxide cells both constants were a median 2% above those of a method in VASP, whose static constant erred by about 25% against measured oxides. That one was 1.6 to 1.8 times too high for five of nine films with much La or Zr, and only 0.4 to 0.6 of the four highest measured constants, those of Nb₂O₅, SrTa₂O₆, LaLuO₃ and a bismuth borate.", "electronic_dielectric_constant": 3.64, "static_dielectric_constant": 14.8, "mean_born_charges_e": {"Hf": 4.82, "O": -2.17, "Si": 3.57}}, "run_times": ["r²SCAN+rVV10 relaxation, perturbation theory with a field and Allen–Feldman sums in our DFT code (102 atoms): 688 s on 16 vCPUs (AMD EPYC)."]}